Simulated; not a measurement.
{"formula": "Ag5Cu2F12", "space_group": "C2/m", "property": "magnetic ground state among collinear orders", "method": {"name": "r²SCAN", "program": "dft", "known_error": "On oxides and halides that come out as metals without a U in our tests, it told rightly whether a magnet has a net moment or is an antiferromagnet in 25 of 44, and gave moments to 32 of 38 that have no magnetic order. Its competing phases and elements may have used one too. Put on one zero, their energies agreed within 0.13 meV per atom in nine of ten, but about one magnetic run in fifty ended in another state."}, "notes": ["The moments are spins alone, and a site's is that within a sphere whose radius is about 0.4 of its atom's shortest bond.", "A label such as Ag1 counts that element's sites, in the structure's order.", "Without a U, r²SCAN can turn an insulating oxide or halide with moments into a metal.", "r²SCAN can give a metal moments that are too large, or that the real one lacks, and can choose the wrong order."], "caution": "Some of these results are doubtful; see the notes after them.", "structure": {"cell": {"a": 12.457, "b": 6.051, "c": 7.192, "beta": 107.42}, "sites": [["Ag", "2a", 0, 0, 0], ["Ag", "4i", 0.3017, 0, 0.6803], ["Ag", "4i", 0.2996, 0, 0.1144], ["Cu", "4h", 0, 0.25, 0.5], ["F", "4i", 0.0041, 0, 0.3282], ["F", "4i", 0.4963, 0, 0.6787], ["F", "8j", 0.131, 0.2329, 0.0586], ["F", "8j", 0.1577, 0.261, 0.5911]], "relaxed_in": "r²SCAN", "starting_structure": "a calculated one from the Alexandria database"}, "values": {"magnetic_order": "ferromagnetic", "kind_of_order_is_decided_in_this_method": false, "net_moment_μB_per_formula_unit": 3.82, "magnetisation_T": 0.17, "site_moments_μB": {"Ag1": 0.34, "Ag2": 0.07, "Cu": 1.01, "F1": 0.18, "F2": 0.15, "F3": 0.05, "F4": 0.11}, "spin_polarisation_at_fermi_level_percent": -19, "list_of_orders": [{"order": "parallel spins", "energy_meV_per_magnetic_atom": 0}, {"order": "spins opposed in none of the Cu–Cu pairs at 3.03 Å, all at 6.23 Å and all of the Ag1–Cu pairs at 6.37 Å", "energy_meV_per_magnetic_atom": 1.8}, {"order": "parallel spins (0.1 μB on Ag)", "energy_meV_per_magnetic_atom": 11.7}, {"order": "spins opposed in all of the Cu–Cu pairs at 3.03 Å, all at 6.23 Å and half of the Ag1–Cu pairs at 6.37 Å", "energy_meV_per_magnetic_atom": 46}]}, "ground_state": {"method": "r²SCAN", "program": "dft", "energy_above_hull_meV_per_atom": 29}, "notes_on_the_results": {"notes": ["By their coarse meshes of k-points, the list's energies can be several meV off.", "The polarisation is averaged over about 0.1 eV, and is negative since it favours the minority spin.", "The magnetic order is undecided, since the lowest states are too close to rank with confidence. One of them has opposed spins and no net moment, and the values are for another.", "This is the lowest state found from 16 collinear starts. The list's distances and energies, per Cu, are from rougher runs with fewer k-points, on the structure relaxed from parallel spins. With the full k-points, and relaxed only where that promised a gain, the best other state lies 1.8 meV per Cu higher. The list leaves out further states, from +12.6 up.", "It isn't a half-metal: the majority spin has a gap of 0.13 eV, but the Fermi level lies 0.12 eV above it."]}}